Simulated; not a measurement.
{"formula": "Sc3AlN2", "space_group": "P6_3/mmc", "property": "optical response and colour of a metal", "method": {"name": "r²SCAN", "program": "dft", "known_error": "In our tests on 21 metals, its reflectance near 633 nm missed the measured one by 4 percentage points in the median, but by 19 to 28 in copper, TiN and AuAl₂, and in an earlier test by 38 in VN."}, "notes": ["The spectrum is that of independent particles, without local fields or spin–orbit coupling. The free electrons' damping isn't calculated, but taken as 0.1 eV. The transitions between bands are smeared by 0.1 eV, and their lifetimes, which would smooth peaks and dips, are left out.", "A reflectance is a flat surface's at normal incidence, and the colour is that of its mirror reflection in daylight. They and ε are means over polarisations. The film is free-standing and has that mean ε, and the sunlight is AM1.5G. The sphere is far smaller than the wavelength, and a value for a range is a mean over photon energy. The dip is the lowest clear local minimum from 390 to 750 nm, and its place is only rough.", "The lowest plasmon is taken as the first energy at which ε₁ rises through zero with an ε₂ under 2, or under 5 if that zero is sharp. The strongest peak of energy loss can lie far higher. Over 8 eV ε₁ often grazes zero, so the plasmon can be many eV wide, and another zero could have counted. Its energy hasn't been tested against measurement."], "structure": {"cell": {"a": 3.196, "c": 19.712}, "sites": [["Sc", "2a", 0, 0, 0], ["Sc", "4f", "1/3", "2/3", 0.1271], ["Al", "2b", 0, 0, 0.25], ["N", "4f", "1/3", "2/3", 0.5678]], "relaxed_in": "r²SCAN", "starting_structure": "a calculated one from the Open Quantum Materials Database"}, "values": {"unscreened_plasma_energy_of_free_electrons_eV": 3.95, "least_unscreened_plasma_energy_over_polarisations_eV": 1.36, "polarisation_of_plasmon_and_onset": "across c", "lowest_plasmon_eV": 13.42, "interband_onset_eV": null, "reflectance_percent": {"450 nm": 33, "550 nm": 43, "633 nm": 50, "650 nm": 48}, "permittivity_at_633_nm": {"ε1": -0.63, "ε2": 16}, "dip_in_reflectance": {"wavelength_nm": 700, "reflectance_percent": 43}, "interband_ε2": {"0.5 eV": 15, "0.75 eV": 25, "1 eV": 13, "1.25 eV": 13, "1.5 eV": 14, "2 eV": 14, "3 eV": 8.5, "5 eV": 7.7}, "plasmonic_quality_−ε1/ε2_at_633_nm": 0.04, "colour_CIELAB": {"L*": 72, "a*": 5, "b*": 12, "C*": 13}, "sunlight_absorbed_by_an_opaque_piece_percent": 50, "daylight_through_a_10_nm_film_percent": 42, "width_of_hyperbolic_range_eV": 0.28, "absorption_of_a_small_sphere_in_water_um2_per_um3": {"400 to 700 nm": 23, "700 to 1350 nm": 8.6}, "mean_interband_ε2_from_800_to_2500_nm": 16}, "ground_state": {"method": "r²SCAN", "program": "dft", "energy_above_hull_meV_per_atom": 59, "magnetic_order": "none"}, "notes_on_the_results": {"notes": ["The free electrons' plasma energy is 3.95 eV (4.7 across c and 1.4 along c). The plasmon is given for light polarised across c, where the crystal conducts best. That polarisation's ε₁ first rises through zero at 1.73 eV, but with an ε₂ of 8.9 that is too damped to count as a plasmon. The lowest zero that is sharp, or has little loss, is the plasmon at 13.42 eV.", "Up to 8 eV, the mean ε₂ of the transitions between bands has local peaks of 26 at 0.8 eV, 7.8 at 5.1 eV and 7.4 at 6.4 eV. For light polarised across c, the ε₂ of the transitions between bands is already over 1 at 0.3 eV, the lowest energy that is looked at, so no onset is given. A clear window, in which it stays under 1 just above the plasmon, is looked for only where the plasmon lies under 5 eV.", "At 633 nm, depending on the polarisation, it reflects 49% across c and 53% along c, a contrast of 4 points.", "Between 0.5 and 5 eV, a small sphere of it in water absorbs with its most prominent peak at 1.68 eV, where its cross-section for each volume is 15 μm² per μm³ and ε is −1.5 + 8.9i for the polarisation that absorbs most. By 5 eV that cross-section has risen further, to 46. The sphere's plasmon needs ε₁ near −3.5 and a small ε₂.", "From 0.36 eV to 0.64 eV the crystal is hyperbolic: ε₁ is negative for one polarisation and positive for another, and in both larger in size than ε₂. The loss matters least at 0.49 eV, where ε is −72 + 38i across c and 17 + 9.0i along c. Its lower end is set by the positive ε₁, and just beyond it ε is 9.9 + 11i along c. Its upper end is set by the negative ε₁, and just beyond it ε is −28 + 30i across c."]}, "run_times": {"this_property": ["r²SCAN single point with independent-particle optics (12 atoms, 588 k-points, 84 empty bands): 25 min on 4 vCPUs (AMD EPYC)."]}}